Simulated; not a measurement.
{"material": "Pd(001) on GaPO₄(01−12) (berlinite structure)", "family": "metal films on oxides and halides", "design": {"metal": "Pd(001)", "substrate": "GaPO4(01-12)"}, "interface": "Pd(001) on GaPO₄(01−12) (berlinite structure)", "metal_structure": "fcc", "model": "A clean film on a clean face, at 0 K. It is strained to a common cell with at least six of its atoms to a layer, and never to a smaller one or a multiple of that, even where the two lattices match, so it usually meets the face at many different sites. The work of adhesion is the work to part them, or twice the metal's surface energy if that is less. The contact angle follows from it by the Young–Dupré equation.", "method": "r²SCAN+rVV10 with PAW at 450 eV, in the DFT code. The learned potential PET-MAD searched for the face's reconstruction and the film's placing, and DFT relaxed the lowest that it found, with the ceramic's lower half held and the film's outer layers rigid. There is no dipole correction. Each material's crystal and surface energy, and an insulator's band edges, were calculated once beforehand, and aren't among this design's timed runs.", "check_against_measurements": {"summary": "The work of adhesion was compared with published wetting, mostly read at second hand (Harding 1970, Ogino 1973, Li 1992, Gladkikh 2015, and others). Nearly all is of liquid drops, whose works were divided by 0.78, the median ratio of the liquids' measured tensions to the calculated surface energies. On 46 pairs, changes were 0.73 J/m² off, against 0.84 for predicting none, but changes of substrate alone were no better than predicting none, and Fe, Co and Ni on silica came out about 1 J/m² too low. So the least change is supported only for a change of metal. A single contact angle, fitted to all pairs, does better, at 0.60. Pairs that reacted in the laboratory were left out, though some are allowed here, such as Ti on MgO. The angle was not scored, and the height and the barrier are unchecked. Three pairs that were found later, on Y₂O₃ and BaTiO₃, were missed by 0.4 to 0.6 J/m², and leave those figures nearly as they are. Only 16 of the listed crystals were compared, so the rest are unchecked, as are films of Sb, Bi and compounds.", "properties": {"work of adhesion": {"bar": "missed, with an error in a change of 0.73 J/m² where at most 0.45 was allowed, and 73% of signs right where 80% were needed", "least_change_taken_as_resolved": "0.8 J/m²"}}, "failed": {"a work of adhesion's change between two substrates": "an error in a change of 0.68 J/m², against a bar of 0.45 and 0.60 for predicting no change"}}, "work_of_adhesion_J_per_m2": 0.92, "work_to_part_J_per_m2": 0.92, "work_to_part_before_sides_relax_J_per_m2": 1.64, "work_to_part_by_PET_MAD_J_per_m2": 0.64, "given_back_as_sides_relax_J_per_m2": {"film": 0.03, "ceramic": 0.69}, "contact_angle_degrees": 124, "metal_surface_energy_J_per_m2": 2.1, "ceramic_surface_energy_mean_of_both_faces_J_per_m2": 1.03, "first_layer_above_highest_ceramic_atom_angstrom": 1.82, "first_layer_to_nearest_ceramic_atom": {"Pd–O": {"least_angstrom": 2.09, "mean_angstrom": 2.79, "film_atoms": 18, "film_atoms_near_the_least": 5, "near_means_within_angstrom": 0.35}, "Pd–Ga": {"least_angstrom": 2.36, "mean_angstrom": 3.54, "film_atoms": 18, "film_atoms_near_the_least": 3, "near_means_within_angstrom": 0.35}, "Pd–P": {"least_angstrom": 3.2, "mean_angstrom": 3.66, "film_atoms": 18, "film_atoms_near_the_least": 9, "near_means_within_angstrom": 0.35}}, "in_the_top_angstrom_of_a_cell_of_the_bare_face": "5 O", "area_angstrom2": 134.3, "film_principal_strains": [0.0245, -0.0385], "angle_as_laid_between_film_shortest_in_plane_bond_and_face_shortest_repeat_degrees": 35.6, "k_mesh": [3, 2, 1], "electron_barrier_with_HSE06_edges_eV": 2.8, "ceramic_HSE06_gap_on_its_mesh_eV": 6.73, "barrier_range_over_the_middle_atoms_eV": 0.57, "barrier_definition": "The bulk's HSE06 conduction edge, lined up on the electrostatic potential at the slab's middle atoms, less the slab's r²SCAN+rVV10 Fermi level. The range is the span of those atoms' line-ups. That span is between single sites of a thin, relaxed slab, and isn't the mean's error. In 173 test designs the innermost atoms alone moved the mean by at most about 0.25 eV.", "bulk_HSE06_and_r2SCAN_edges_seconds_on_16_CPUs": 39, "crystals": ["GaPO₄ is indexed in P3121, with a = 4.845 Å, c = 11.027 Å, as DFT relaxed it. It started from the Crystallography Open Database's entry 1518035, which PET-MAD relaxed first."], "structure_relaxed_by_PET_MAD": {"cell_angstrom": [[9.69, 0.0, 0.0], [0.0, 13.857, 0.0], [0.0, 0.0, 27.736]], "elements": ["O", "O", "O", "O", "O", "O", "O", "O", "Ga", "Ga", "P", "P", "O", "O", "O", "O", "Ga", "Ga", "P", "P", "O", "O", "O", "O", "P", "P", "Ga", "Ga", "O", "O", "O", "O", "O", "O", "O", "O", "O", "O", "O", "O", "O", "O", "O", "O", "Ga", "Ga", "P", "P", "O", "O", "O", "O", "Ga", "Ga", "P", "P", "O", "O", "O", "O", "P", "P", "Ga", "Ga", "O", "O", "O", "O", "O", "O", "O", "O", "O", "O", "O", "O", "O", "O", "O", "O", "Ga", "Ga", "P", "P", "O", "O", "O", "O", "Ga", "Ga", "P", "P", "O", "O", "O", "O", "P", "P", "Ga", "Ga", "O", "O", "O", "O", "O", "O", "O", "O", "Pd", "Pd", "Pd", "Pd", "Pd", "Pd", "Pd", "Pd", "Pd", "Pd", "Pd", "Pd", "Pd", "Pd", "Pd", "Pd", "Pd", "Pd", "Pd", "Pd", "Pd", "Pd", "Pd", "Pd", "Pd", "Pd", "Pd", "Pd", "Pd", "Pd", "Pd", "Pd", "Pd", "Pd", "Pd", "Pd", "Pd", "Pd", "Pd", "Pd", "Pd", "Pd", "Pd", "Pd", "Pd", "Pd", "Pd", "Pd", "Pd", "Pd", "Pd", "Pd", "Pd", "Pd", "Pd", "Pd", "Pd", "Pd", "Pd", "Pd", "Pd", "Pd", "Pd", "Pd", "Pd", "Pd", "Pd", "Pd", "Pd", "Pd", "Pd", "Pd"], "positions_angstrom": [[3.423, 12.635, 5.5], [8.268, 12.635, 5.5], [2.491, 5.379, 5.709], [7.336, 5.379, 5.709], [3.351, 7.735, 6.13], [8.196, 7.735, 6.13], [0.711, 1.066, 6.092], [5.556, 1.066, 6.092], [3.597, 4.092, 6.609], [8.442, 4.092, 6.609], [2.58, 11.627, 6.325], [7.425, 11.627, 6.325], [2.189, 10.275, 5.687], [7.034, 10.275, 5.687], [2.703, 2.506, 6.592], [7.548, 2.506, 6.592], [4.74, 13.369, 6.599], [9.585, 13.369, 6.599], [2.809, 6.449, 6.788], [7.654, 6.449, 6.788], [3.576, 11.097, 7.419], [8.421, 11.097, 7.419], [0.46, 3.511, 6.568], [5.305, 3.511, 6.568], [1.225, 2.236, 6.932], [6.07, 2.236, 6.932], [3.256, 9.304, 7.031], [8.101, 9.304, 7.031], [1.346, 12.3, 6.93], [6.191, 12.3, 6.93], [3.885, 5.675, 7.597], [8.73, 5.675, 7.597], [1.622, 6.862, 7.692], [6.467, 6.862, 7.692], [3.688, 13.845, 8.04], [8.532, 13.845, 8.04], [1.105, 1.915, 8.437], [5.95, 1.915, 8.437], [3.729, 8.66, 8.71], [8.574, 8.66, 8.71], [0.649, 10.251, 9.437], [5.494, 10.251, 9.437], [3.189, 3.619, 9.442], [8.034, 3.619, 9.442], [1.326, 6.473, 9.5], [6.171, 6.473, 9.5], [3.752, 13.405, 9.506], [8.597, 13.405, 9.506], [3.016, 12.082, 9.761], [7.861, 12.082, 9.761], [0.376, 4.962, 9.894], [5.221, 4.962, 9.894], [2.193, 2.157, 9.899], [7.038, 2.157, 9.899], [4.608, 9.086, 9.899], [9.453, 9.086, 9.899], [0.376, 13.209, 9.904], [5.221, 13.209, 9.904], [2.994, 6.072, 10.16], [7.839, 6.073, 10.159], [3.763, 4.767, 10.304], [8.607, 4.768, 10.301], [1.33, 11.705, 10.315], [6.178, 11.708, 10.335], [3.157, 0.683, 10.357], [7.999, 0.683, 10.355], [0.686, 7.945, 10.313], [5.538, 7.948, 10.308], [3.717, 9.411, 11.12], [8.552, 9.427, 11.107], [1.227, 2.492, 11.425], [6.112, 2.51, 11.447], [3.713, 4.338, 11.81], [8.548, 4.343, 11.808], [1.427, 11.127, 12.056], [6.266, 11.282, 12.132], [3.157, 12.677, 13.034], [8.189, 12.704, 12.988], [1.072, 6.15, 12.091], [5.891, 6.143, 12.084], [3.66, 8.862, 12.863], [8.527, 8.918, 12.857], [1.387, 1.984, 12.878], [6.239, 1.962, 12.89], [0.578, 0.725, 13.138], [5.407, 0.702, 13.084], [2.749, 7.355, 13.532], [7.621, 7.386, 13.455], [5.136, 4.65, 12.915], [0.269, 4.672, 12.914], [2.179, 11.532, 13.335], [7.147, 11.636, 13.346], [2.856, 1.774, 13.232], [7.688, 1.731, 13.288], [0.518, 8.367, 13.367], [5.352, 8.342, 13.373], [1.253, 7.02, 13.358], [6.134, 7.025, 13.331], [3.796, 0.313, 13.944], [8.678, 0.317, 14.063], [0.863, 3.187, 13.749], [5.682, 3.152, 13.767], [3.028, 10.284, 13.816], [7.869, 10.316, 13.818], [1.156, 11.837, 14.414], [6.304, 12.135, 14.516], [0.642, 5.998, 14.384], [5.612, 5.989, 14.393], [12.404, 6.261, 16.398], [10.257, 4.672, 16.386], [12.862, 10.07, 16.269], [10.731, 8.57, 16.376], [8.578, 7.069, 16.355], [6.515, 5.417, 16.353], [13.98, 3.934, 16.38], [13.489, 13.983, 16.311], [11.305, 12.576, 16.311], [9.177, 10.904, 16.31], [7.004, 9.36, 16.335], [14.516, 7.845, 16.378], [11.88, 16.204, 16.323], [9.664, 14.762, 16.285], [7.507, 13.231, 16.181], [14.955, 11.645, 16.316], [8.097, 16.992, 16.326], [15.607, 15.514, 16.323], [14.272, 5.886, 18.324], [12.124, 4.325, 18.329], [14.79, 9.753, 18.3], [12.632, 8.216, 18.324], [10.478, 6.649, 18.328], [8.32, 5.106, 18.3], [6.195, 3.546, 18.32], [15.345, 13.578, 18.304], [13.198, 12.034, 18.291], [11.03, 10.538, 18.301], [8.874, 8.993, 18.32], [6.728, 7.441, 18.314], [13.718, 15.867, 18.326], [11.56, 14.312, 18.307], [9.383, 12.822, 18.289], [7.254, 11.294, 18.277], [9.964, 16.649, 18.301], [7.802, 15.089, 18.286], [12.374, 6.27, 20.29], [10.221, 4.73, 20.29], [12.913, 10.119, 20.29], [10.76, 8.579, 20.29], [8.606, 7.039, 20.29], [6.453, 5.5, 20.29], [13.989, 3.96, 20.29], [13.451, 13.968, 20.29], [11.298, 12.428, 20.29], [9.144, 10.888, 20.29], [6.991, 9.349, 20.29], [14.528, 7.809, 20.29], [11.836, 16.277, 20.29], [9.683, 14.738, 20.29], [7.53, 13.198, 20.29], [15.066, 11.658, 20.29], [8.068, 17.047, 20.29], [15.604, 15.507, 20.29], [14.259, 5.885, 22.236], [12.105, 4.345, 22.236], [14.797, 9.734, 22.236], [12.644, 8.194, 22.236], [10.49, 6.654, 22.236], [8.337, 5.115, 22.236], [6.184, 3.575, 22.236], [15.335, 13.583, 22.236], [13.182, 12.043, 22.236], [11.029, 10.504, 22.236], [8.875, 8.964, 22.236], [6.722, 7.424, 22.236], [13.72, 15.892, 22.236], [11.567, 14.353, 22.236], [9.414, 12.813, 22.236], [7.26, 11.273, 22.236], [9.952, 16.662, 22.236], [7.799, 15.122, 22.236]]}, "structure_relaxed_by_DFT": {"cell_angstrom": [[9.69, 0.0, 0.0], [0.0, 13.857, 0.0], [0.0, 0.0, 27.736]], "elements": ["O", "O", "O", "O", "O", "O", "O", "O", "Ga", "Ga", "P", "P", "O", "O", "O", "O", "Ga", "Ga", "P", "P", "O", "O", "O", "O", "P", "P", "Ga", "Ga", "O", "O", "O", "O", "O", "O", "O", "O", "O", "O", "O", "O", "O", "O", "O", "O", "Ga", "Ga", "P", "P", "O", "O", "O", "O", "Ga", "Ga", "P", "P", "O", "O", "O", "O", "P", "P", "Ga", "Ga", "O", "O", "O", "O", "O", "O", "O", "O", "O", "O", "O", "O", "O", "O", "O", "O", "Ga", "Ga", "P", "P", "O", "O", "O", "O", "Ga", "Ga", "P", "P", "O", "O", "O", "O", "P", "P", "Ga", "Ga", "O", "O", "O", "O", "O", "O", "O", "O", "Pd", "Pd", "Pd", "Pd", "Pd", "Pd", "Pd", "Pd", "Pd", "Pd", "Pd", "Pd", "Pd", "Pd", "Pd", "Pd", "Pd", "Pd", "Pd", "Pd", "Pd", "Pd", "Pd", "Pd", "Pd", "Pd", "Pd", "Pd", "Pd", "Pd", "Pd", "Pd", "Pd", "Pd", "Pd", "Pd", "Pd", "Pd", "Pd", "Pd", "Pd", "Pd", "Pd", "Pd", "Pd", "Pd", "Pd", "Pd", "Pd", "Pd", "Pd", "Pd", "Pd", "Pd", "Pd", "Pd", "Pd", "Pd", "Pd", "Pd", "Pd", "Pd", "Pd", "Pd", "Pd", "Pd", "Pd", "Pd", "Pd", "Pd", "Pd", "Pd"], "positions_angstrom": [[3.423, 12.635, 5.5], [8.268, 12.635, 5.5], [2.491, 5.379, 5.709], [7.336, 5.379, 5.709], [3.351, 7.735, 6.13], [8.196, 7.735, 6.13], [0.711, 1.066, 6.092], [5.556, 1.066, 6.092], [3.597, 4.092, 6.609], [8.442, 4.092, 6.609], [2.58, 11.627, 6.325], [7.425, 11.627, 6.325], [2.189, 10.275, 5.687], [7.034, 10.275, 5.687], [2.703, 2.506, 6.592], [7.548, 2.506, 6.592], [4.74, 13.369, 6.599], [9.585, 13.369, 6.599], [2.809, 6.449, 6.788], [7.654, 6.449, 6.788], [3.576, 11.097, 7.419], [8.421, 11.097, 7.419], [0.46, 3.511, 6.568], [5.305, 3.511, 6.568], [1.225, 2.236, 6.932], [6.07, 2.236, 6.932], [3.256, 9.304, 7.031], [8.101, 9.304, 7.031], [1.346, 12.3, 6.93], [6.191, 12.3, 6.93], [3.885, 5.675, 7.597], [8.73, 5.675, 7.597], [1.622, 6.862, 7.692], [6.467, 6.862, 7.692], [3.688, 13.845, 8.04], [8.532, 13.845, 8.04], [1.105, 1.915, 8.437], [5.95, 1.915, 8.437], [3.729, 8.66, 8.71], [8.574, 8.66, 8.71], [0.649, 10.251, 9.437], [5.494, 10.251, 9.437], [3.189, 3.619, 9.442], [8.034, 3.619, 9.442], [1.326, 6.473, 9.5], [6.171, 6.473, 9.5], [3.752, 13.405, 9.506], [8.597, 13.405, 9.506], [3.016, 12.082, 9.761], [7.861, 12.082, 9.761], [0.376, 4.962, 9.894], [5.221, 4.962, 9.894], [2.193, 2.157, 9.899], [7.038, 2.157, 9.899], [4.608, 9.086, 9.899], [9.453, 9.086, 9.899], [0.376, 13.209, 9.904], [5.221, 13.209, 9.904], [3.0, 6.078, 10.138], [7.844, 6.079, 10.137], [3.763, 4.77, 10.309], [8.606, 4.771, 10.305], [1.328, 11.705, 10.325], [6.176, 11.707, 10.345], [3.158, 0.686, 10.346], [8.002, 0.686, 10.344], [0.695, 7.949, 10.3], [5.545, 7.951, 10.296], [3.71, 9.408, 11.107], [8.545, 9.42, 11.096], [1.188, 2.486, 11.382], [6.073, 2.496, 11.408], [3.704, 4.362, 11.812], [8.538, 4.36, 11.807], [1.414, 11.11, 12.045], [6.257, 11.259, 12.118], [3.131, 12.692, 12.982], [8.156, 12.727, 12.941], [1.086, 6.141, 12.049], [5.92, 6.133, 12.054], [3.671, 8.885, 12.866], [8.546, 8.938, 12.861], [1.364, 1.976, 12.838], [6.212, 1.961, 12.858], [0.548, 0.727, 13.098], [5.381, 0.705, 13.064], [2.769, 7.356, 13.466], [7.639, 7.398, 13.408], [5.115, 4.683, 12.94], [0.263, 4.689, 12.916], [2.172, 11.545, 13.317], [7.14, 11.649, 13.327], [2.835, 1.758, 13.159], [7.664, 1.738, 13.24], [0.55, 8.379, 13.293], [5.382, 8.367, 13.286], [1.274, 7.029, 13.3], [6.152, 7.044, 13.282], [3.767, 0.32, 13.944], [8.656, 0.329, 14.06], [0.862, 3.187, 13.707], [5.664, 3.158, 13.726], [3.039, 10.308, 13.797], [7.896, 10.346, 13.793], [1.142, 11.834, 14.387], [6.273, 12.121, 14.481], [0.654, 6.024, 14.337], [5.605, 6.037, 14.356], [12.392, 6.265, 16.352], [10.254, 4.668, 16.352], [12.875, 10.045, 16.247], [10.73, 8.564, 16.349], [8.578, 7.062, 16.329], [6.511, 5.415, 16.322], [13.961, 3.961, 16.335], [13.466, 13.98, 16.294], [11.276, 12.573, 16.289], [9.161, 10.88, 16.265], [6.998, 9.332, 16.307], [14.506, 7.838, 16.359], [11.88, 16.216, 16.287], [9.662, 14.779, 16.263], [7.498, 13.251, 16.143], [14.946, 11.646, 16.286], [8.075, 17.008, 16.281], [15.568, 15.532, 16.284], [14.262, 5.879, 18.268], [12.111, 4.32, 18.285], [14.784, 9.753, 18.261], [12.628, 8.213, 18.284], [10.475, 6.646, 18.272], [8.325, 5.093, 18.259], [6.183, 3.55, 18.273], [15.34, 13.579, 18.252], [13.183, 12.029, 18.236], [11.02, 10.528, 18.249], [8.862, 8.989, 18.278], [6.721, 7.429, 18.266], [13.713, 15.876, 18.277], [11.548, 14.324, 18.259], [9.368, 12.821, 18.241], [7.251, 11.29, 18.219], [9.948, 16.644, 18.256], [7.785, 15.095, 18.228], [12.366, 6.266, 20.216], [10.213, 4.727, 20.216], [12.905, 10.116, 20.216], [10.751, 8.576, 20.216], [8.598, 7.036, 20.216], [6.445, 5.497, 20.216], [13.981, 3.957, 20.216], [13.443, 13.965, 20.216], [11.29, 12.425, 20.216], [9.136, 10.885, 20.216], [6.983, 9.346, 20.216], [14.52, 7.806, 20.216], [11.828, 16.274, 20.216], [9.675, 14.734, 20.216], [7.521, 13.195, 20.216], [15.058, 11.655, 20.216], [8.06, 17.044, 20.216], [15.596, 15.504, 20.216], [14.25, 5.882, 22.162], [12.097, 4.342, 22.162], [14.789, 9.731, 22.162], [12.636, 8.191, 22.162], [10.482, 6.651, 22.162], [8.329, 5.112, 22.162], [6.176, 3.572, 22.162], [15.327, 13.58, 22.162], [13.174, 12.04, 22.162], [11.02, 10.5, 22.162], [8.867, 8.961, 22.162], [6.714, 7.421, 22.162], [13.712, 15.889, 22.162], [11.559, 14.35, 22.162], [9.406, 12.81, 22.162], [7.252, 11.27, 22.162], [9.944, 16.659, 22.162], [7.791, 15.119, 22.162]]}, "notes_on_the_results": {"warnings": ["Relaxed from where they part, the two sides would give 0.99 J/m². The work to part is less, since a side lies lower when it's relaxed as it was first made."]}, "run_times": ["search of a film's placings with PET-MAD (180 atoms): 353 s on 16 vCPUs (AMD EPYC).", "r²SCAN+rVV10 relaxation of a slab, 6 runs (72 to 180 atoms): 41 to 1,135 s each on 16 vCPUs (AMD EPYC).", "r²SCAN+rVV10 levels of a slab (180 atoms): 153 s on 16 vCPUs (AMD EPYC)."]}